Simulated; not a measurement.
{"step": "NH3* + Br* → NH2* + HBr*", "face": "HfSi(210)", "about": "Part of a network of reactions for the thermal atomic layer deposition of HfSi on itself. The slab was cut from the crystal at rev-vdW-DF2's lattice (a = 6.878, b = 3.778, c = 5.234 Å), and is 6.0 Å thick, with its lowest 42% of atoms held and Si outermost. In rev-vdW-DF2 it had the lowest surface energy of 39 endings of 9 low-index faces that aren't polar, each in its smallest cell, at chemical potentials midway between those of the film's equilibria with its two neighbouring solids. In rev-vdW-DF2's tests of this slab with Cl, CO and an adatom, a finer k-mesh than the energies' moved an energy of adsorption by up to 0.004 eV (0.2%), a wider cell (where the site was the same) by 0.009 eV (0.5%), and more held layers by 0.07 eV (4.1%), where the percentages are of those energies' mean size.", "method": "Plane-wave PAW DFT in our DFT code. rev-vdW-DF2 made the structures and vibrations, from starts that learned potentials proposed, and r²SCAN+rVV10, optB88-vdW and RPBE are single points on those structures. optB88-vdW is close kin to rev-vdW-DF2, so their agreement shows little, and RPBE has no dispersion, so it binds large fragments too weakly. A star marks what is adsorbed. Each fragment is alone in its cell on a clean face, where a film that grows is crowded and rough. Energies are electronic, with no zero-point energy unless they say so. The slab is Hf24Si24, with its lowest 20 atoms held, in a cell of 1.07 nm² by 22.5 Å, with a dipole correction. Its k-mesh is 2×2 shifted for structures and 3×3 for energies, which are extrapolated from a Gaussian smearing of 0.2 eV. Each energy had a search for lower electronic states. rev-vdW-DF2's also tested for a magnet, and the other methods have spin only where it found one. Wavenumbers are with the slab held still, so by the reduced mass the stretch of a bond to one of its atoms is too low, by up to about half where that atom is much the lighter. Reactants and products are each at their lowest found, and apart, from runs that aren't among those timed here. Atoms count as bonded within 1.22 times the sum of their covalent radii plus 0.1 Å, and hollows of different stacking aren't told apart.", "search": "The learned potential PET-MAD began 18 scans and 40 guesses with the bonds half made, and refined the lowest, which it also tried at 24 other places. Another learned potential climbed from 32 copies of the lowest tops. DFT tried 2 of the lowest paths, and a lower one may exist. Moves between sites and conformers are taken to be faster than the step. One calculator jumped between all these structures, which is the likely cause of any warning on its trajectory's energy.", "known_errors": ["Against 15 barriers of small molecules on Ru, Rh, Ir and NiAl, derived from measurements (three are those of functionals that match molecular beams, one of them RPBE), the mean absolute error was 0.41 eV (46% of the mean size) in rev-vdW-DF2, 0.50 (55%) in r²SCAN+rVV10, 0.35 (39%) in optB88-vdW and 0.16 (18%) in RPBE. On average rev-vdW-DF2 put the 7 from the gas 0.56 eV (77%) too low, the 5 splittings on the surface 0.29 eV (31%) too low and the 3 recombinations 0.28 eV (22%) too high. In rev-vdW-DF2, 29 differences between them of over 0.2 eV (0.87 on average) were 58% off, and 86% had the right sign. So rev-vdW-DF2 missed our pass mark (0.2 eV and 25%, with differences under 50% off and 85% right in sign). RPBE met it. Trends between faces are barely tested. No measured case had a halogen, a precursor or a large ligand, or was on Mo or a silicide.", "A random 162 steps were searched again on PET-MAD alone, about three times as hard and from another seed. In rev-vdW-DF2 its top was over 0.1 eV lower (about 14% of a typical barrier) in 24, and that much higher in 11. Only 10 of the lower ones were converged saddles that lead to the products, and those were at most 0.5 eV lower.", "As a test of the program alone, VASP made r²SCAN+rVV10 single points on the same structures for 1099 steps of smaller fragments without spin. Its barriers differed from our DFT code's by a mean 0.004 eV (0.6% of their mean size), and by at most 0.03."], "outcome": "The top is a saddle that was converged on DFT's forces, with a negative curvature along its mode. DFT relaxations from its two sides gave the structures before and after it. Those could stop at 0.05 eV/Å, so either may be a shelf and no true minimum.", "reaction_energy_eV": {"rev-vdW-DF2": 1.69, "r²SCAN+rVV10": 1.83, "optB88-vdW": 1.74, "RPBE": 1.91, "range": "0.22 eV, 12% of their mean size (0.14 eV without RPBE)", "signs": "agree"}, "in_rev-vdW-DF2": {"apart": {"NH3*": "N to 1 Hf", "Br*": "Br to 1 Hf", "HBr*": "Br to 1 Hf", "NH2*": "N to 2 Hf"}, "along_the_path": {"before": {"eV_against_the_top_on_the_structures_mesh": -1.84, "parting_N1–H4_Å": 1.03, "forming_H4–Br5_Å": 2.53, "bonded": "N to 1 Hf; Br to 1 Hf"}, "top": {"eV_against_the_top_on_the_structures_mesh": 0.0, "parting_N1–H4_Å": 2.16, "forming_H4–Br5_Å": 1.45, "bonded": "N to 2 Hf; Br to 1 Hf"}, "after": {"eV_against_the_top_on_the_structures_mesh": -0.1, "parting_N1–H4_Å": 3.14, "forming_H4–Br5_Å": 1.46, "bonded": "N to 2 Hf; Br to 1 Hf"}}, "at_the_top": {"bonds_to_the_slab_Å": {"N1–Hf(s)": [2.32, 2.35], "Br5–Hf(s)": [3.1]}, "own_bonds_Å": {"N1–H2": 1.03, "N1–H3": 1.03, "H4–Br5": 1.45}, "bader_charge_e": -0.65, "bader_charges_e": {"N1": -1.29, "H2": 0.33, "H3": 0.34, "H4": 0.17, "Br5": -0.19}, "work_function_eV": {"clean": 4.4, "with_it": 4.0}, "d_band_centre_of_the_bonded_atoms_when_clean_eV": 1.42, "largest_move_of_a_slab_atom_Å": 0.23, "wavenumbers_cm-1": "349i 34 56 57 218 268 282 385 640 672 753 1477 2305 3294 3386", "structure_Å": "N1 0.00 0.00 1.16; H2 -0.89 0.30 1.58; H3 0.75 0.15 1.84; H4 -0.09 -1.58 2.63; Br5 0.01 -3.03 2.61; Hf(s) 0.50 1.26 -0.73; Hf(s) -0.08 -1.87 -0.26"}}, "run_times": ["a search for a fragment's poses with the learned potential PET-MAD (52 atoms): 248 s on 16 vCPUs (Intel Xeon).", "a search for a step's saddles with the learned potential PET-MAD (53 atoms): 470 s on 16 vCPUs (AMD EPYC).", "rev-vdW-DF2 search for a saddle and its ends in our DFT code, with the learned potential PET-MAD choosing the steps, 2 runs (53 atoms): 265 to 2,312 s each on 16 vCPUs (Intel Xeon).", "rev-vdW-DF2 relaxation of a slab in our DFT code (48 atoms): 69 s on 16 vCPUs (Intel Xeon).", "rev-vdW-DF2 single point on a slab in our DFT code, with a search for lower electronic states, 3 runs (48 to 53 atoms): 25 to 248 s each on 16 vCPUs (AMD EPYC, Intel Xeon).", "r²SCAN+rVV10 single point on a slab in our DFT code, with a search for lower electronic states, 2 runs (48 to 53 atoms): 90 to 103 s each on 16 vCPUs (AMD EPYC).", "optB88-vdW single point on a slab in our DFT code, with a search for lower electronic states, 2 runs (48 to 53 atoms): 50 to 73 s each on 16 vCPUs (AMD EPYC, Intel Xeon).", "RPBE single point on a slab in our DFT code, with a search for lower electronic states, 2 runs (48 to 53 atoms): 24 to 50 s each on 16 vCPUs (AMD EPYC, Intel Xeon).", "searches for saddles and their ends with a learned potential, and not DFT (53 atoms): 40 s on one shared H100.", "rev-vdW-DF2 force constants of an adsorbate by finite differences in our DFT code (53 atoms): 486 s on 16 vCPUs (AMD EPYC)."]}